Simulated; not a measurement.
{"title": "A matched pair for the selective deposition of Mo: Mo(cht)(CO)₃, with no inhibitor, on H-terminated Si and on SiO₂", "precursor": "Mo(cht)(CO)₃ [tricarbonyl(cycloheptatriene)molybdenum]", "co-reactant": "H₂ [hydrogen]", "series": ["Selective deposition: Mo(cht)(CO)₃ [tricarbonyl(cycloheptatriene)molybdenum], with no inhibitor, on two surfaces. The first is each member in turn, and the second is amorphous SiO₂ with 4.1 OH per nm²", "Selective deposition: each precursor, with no inhibitor, on two surfaces. The first is Si(100)-(2×1), with one H on each dimer atom, and the second is amorphous SiO₂ with 4.1 OH per nm²"], "method": "Plane-wave PAW DFT, on periodic slabs. Learned potentials quenched any glass and proposed the poses and paths, and r²SCAN+rVV10 refined the lowest, so it gives the structures, bond lengths and charges. The other functionals' energies are single points on those structures, with hybrids only where the slab has a gap. A lower pose or path may exist, and only a few sorts of first reaction were searched.", "known_errors": "Such calculations failed our test of whether they predict a measured selectivity. A kinetic rule, which we fixed beforehand, turned their energies into a call of growth on one surface, on the other, or with no selectivity. It was right for 22 of 50 published cases (44%), where always saying “no selectivity” is right for 25. Of the 25 selective cases it got 6 and had 3 backwards, and it called 9 of the other 25 selective. Where all the functionals agreed it was right for 19 of 38. On 24 further cases it got 11, as does that same guess. This tests the slabs, the energies and that rule together, and says nothing of any one energy's accuracy. The simpler comparisons of rates that are given here weren't tested themselves, and neither they nor the methods' agreement should be read as a forecast of whether or where a film grows. Each surface is one small, ideal patch, which is taken to stay as it is. A rate is that of the most reactive site that was found, however scarce, so a face with few such sites can seem as reactive as one with many. Steps, grain boundaries, dirt, later reactions, the precursor's decomposition in the gas and the growth of nuclei are left out, so a ratio of first steps' rates isn't a film's selectivity. This method's transition states missed our check against measurements: r²SCAN+rVV10 put 18 of 19, mostly of small molecules on silicon and metals, lower against the gas than experiments do, and was off by 0.38 eV on average (76% of their mean size, or 3.7 decades in a rate at 250 °C), and rev-vdW-DF2 by 0.30 eV (59%). A second check judged r²SCAN+rVV10's mean errors by pass marks that we fixed beforehand. Its measurements are mostly of small molecules, and its desorptions mostly of weakly bound ones, near 200 K. The 55 free-energy barriers to desorption from metals were 22% off, mostly too high, which passes, but is no better than guessing one value for all (rev-vdW-DF2 was 30% off, mostly too low, and misses). Without Au and Ag r²SCAN+rVV10's error is 32%, which would miss. The 31 on bare oxides and graphite were 18% off, which passes (rev-vdW-DF2 was 29% off, and misses). The 20 prefactors of desorption were 1.5 decades off, mostly too high, which only just passes, but is no better than guessing one value for all. The 16 free-energy barriers to a first reaction on metals were 26% off, mostly too low, which misses (rev-vdW-DF2 was 26% off, mostly too low, and misses). The 14 free-energy barriers to a layer's decomposition on metals were 51% off, mostly too high, which misses, and is no better than guessing one value for all (rev-vdW-DF2 was 50% off, and misses). The worst was four times too high, in a perfect layer that left its fragments no free site, and 3 more layers gave no value. The 10 chances that a precursor reacts at a collision were 4.2 decades off, too high in 8, which misses, and is no better than guessing one value for all (rev-vdW-DF2 was 4.0 decades off, too high in 8, and misses). About half of those references are our estimates from the dose that saturates a face, whereas the calculation is for its best site. The 12 chances that H₂ or CH₄ reacts at a collision with a metal were 1.6 decades off, too high in 12, which passes (rev-vdW-DF2 was 1.0 decades off, too high in 10, and passes). The 43 full layers' densities were 27% off, which misses. On metals the outcome was right for 42 of 43 molecules that react on heating, and 18 of 27 that leave whole, which misses. Another 5 of its slowest cases hadn't ended. No rate was checked for a precursor of Mo, Ru or Hf, on a native oxide, or for any precursor on a layer. Our H-terminated Si(100) is taken to keep all its H, but a dimer's loss of H₂ costs only 2.2 eV on average in r²SCAN+rVV10. So a hot face has some bare dimers, whose reactions are left out, and can outweigh those that are given. The SiO₂ slab isn't in its lowest form. The values here count from the slab as it was prepared, unless they say otherwise.", "definitions": "Energies are electronic ones, in eV, with no zero-point term. A binding energy, a top and a reaction energy count from the surface and the molecule apart, and are negative where they lie lower. A reaction's top is its highest saddle, or what stands in for one, and its products may lie higher still. Its barrier is that top above the whole molecule's bound state, as it's given. No barrier was searched between that state and the gas or a path's start, so the desorption barrier is taken as the binding's size. A reaction's values are those of the site where its path was followed, and its product may lie lower at another. A table of the fastest reaction's rates takes each method's own fastest at each temperature. A star marks what is bound to the surface, and ·H a molecule or ligand that has taken up a hydrogen.", "rates": {"about": "Rates are by transition-state theory, from each named method's energies on r²SCAN+rVV10's structures, with a value for each temperature. The spread is the range of the methods' logarithms. rev-vdW-DF2 and optB88-vdW are close kin, so their agreement shows little. Gases are ideal, with their translation, rigid rotation, symmetry number and spin. Calculated vibrations are r²SCAN+rVV10's harmonic ones, of the whole molecule and of the surface's light atoms that it engages. A small imaginary one counts as real, and any under 50 cm⁻¹ is raised to that. Estimated vibrations come from a rule of ours, which turns a gas's rigid motions into soft vibrations and is fitted to calculated ones, so their prefactors are only typical ones. On 919 calculated states, most of them outside that fit, it misses the free energy's thermal part by 12% on average (about 13-fold in a rate at 280 °C), and by far more with bulky ligands, so it's shifted to match a like calculated state where there is one. Where H₂ meets a precursor's fragment, the estimate for a top or an added product is instead the median of the like calculated ones, which misses those by 7% on average. Every site is taken to cover 0.2 nm², to match the calculated one, to ignore its neighbours and to trap each molecule that strikes it while it's empty. Desorption follows from that by detailed balance. “At once” marks a constant over kT/h, about 10¹³ s⁻¹, where this theory fails and no spread is given. A reaction's rate is how fast an unreacted site is converted for good, if that were its only reaction. A product can fall back until its by-product leaves, or until a further step uses it up, which is assumed to take a second. Only the time that a site spends unreacted is counted, so a rate can exceed that step's. The rate includes the wait for a molecule, so it can't exceed the collisions, and methods that all reach that limit may still differ on the barrier. Tunnelling, other conformers and a weakly bound molecule's free gliding are left out, so the spread isn't the whole error. These are single steps on an ideal face, and not rates of growth.", "celsius": [150, 250, 350], "pressures_Pa": {"precursor": 10, "co-reactant": 100}}, "surfaces": {"H-terminated Si": {"is": "Si(100)-(2×1), with one H on each dimer atom", "note": "This is the flat monohydride, whereas a wafer that was last cleaned in HF is rougher and richer in H.", "slab's_band_edges_from_the_vacuum_eV": {"r²SCAN+rVV10": {"highest_filled": -5.24, "lowest_empty": -3.56}, "HSE06-D3(BJ)": {"highest_filled": -5.49, "lowest_empty": -3.37}}}, "SiO₂": {"is": "amorphous SiO₂ with 4.1 OH per nm²", "note": "This is one patch of 1.5 nm² of one glass, whose sites differ from each other and from other patches'. It has strained small rings, and hollows about 5 Å deep.", "slab's_band_edges_from_the_vacuum_eV": {"r²SCAN+rVV10": {"highest_filled": -8.15, "lowest_empty": -1.93}, "HSE06-D3(BJ)": {"highest_filled": -9.09, "lowest_empty": -1.75}}}}, "precursor_on_the_clean_surfaces": {"H-terminated Si": {"cell": "1.18 nm², 80 atoms before the gas, 2×2 k-points and 540 eV", "doubts": ["The loss of its triene wasn't among the sorts that were searched, and might be faster than any that is given."], "whole_molecule": {"held_by": "no bond or hydrogen bond, going by distances", "shortest_distances_Å": {"its O to the face's Si": 3.36}, "binding_energy_eV": {"r²SCAN+rVV10": -0.55, "rev-vdW-DF2": -0.52, "optB88-vdW": -0.71, "HSE06-D3(BJ)": -0.68, "ωB97M-V": -0.66, "spread": "0.19 eV (35%)"}, "vibrations": "calculated", "desorption": {"log10_rate_constant_per_second": {"r²SCAN+rVV10": [12.4, "at once", "at once"], "rev-vdW-DF2": [12.9, "at once", "at once"], "optB88-vdW": [10.6, 12.0, 12.9], "HSE06-D3(BJ)": [10.9, 12.3, "at once"], "ωB97M-V": [11.1, 12.4, "at once"], "spread": [2.3, null, null]}}}, "fastest_reaction_by_r²SCAN+rVV10_at_250_C": {"equation": "Mo(cht)(CO)₃ → Mo(cht)(CO)₂* + CO", "sort": "loss of its CO to the gas", "lengths_at_its_top_Å": {"Mo–C, parting": 2.15}, "barrier_eV": {"r²SCAN+rVV10": 1.62, "rev-vdW-DF2": 1.56, "optB88-vdW": 1.53, "HSE06-D3(BJ)": 1.61, "ωB97M-V": 1.66, "spread": "0.13 eV (8%)"}, "top_eV": {"r²SCAN+rVV10": 1.07, "rev-vdW-DF2": 1.05, "optB88-vdW": 0.82, "HSE06-D3(BJ)": 0.93, "ωB97M-V": 1.0, "spread": "0.25 eV (23%)"}, "reaction_energy_with_the_by_product_in_the_gas_eV": {"r²SCAN+rVV10": 0.64, "rev-vdW-DF2": 0.67, "optB88-vdW": 0.54, "HSE06-D3(BJ)": 0.36, "ωB97M-V": 0.22, "spread": "0.45 eV (70%)"}, "desorption_barrier_of_the_by_product_eV": {"r²SCAN+rVV10": 0.11, "rev-vdW-DF2": 0.11, "optB88-vdW": 0.16, "HSE06-D3(BJ)": 0.14, "ωB97M-V": 0.12, "spread": "0.05 eV (45%)"}, "vibrations": "calculated and estimated", "log10_prefactor_per_second_at_250_C": 13.0}, "log10_rate_of_the_fastest_reaction_per_site_per_second": {"r²SCAN+rVV10": [-13.0, -11.4, -9.7], "rev-vdW-DF2": [-13.6, -11.2, -9.5], "optB88-vdW": [-11.0, -9.1, -7.7], "HSE06-D3(BJ)": [-9.0, -10.1, -8.6], "spread": [4.6, 2.3, 2.0]}, "other_reactions": [{"equation": "Si–H* + Mo(cht)(CO)₃ → Si–Mo(CO)₃(cht·H)*", "r²SCAN+rVV10": {"top_eV": 0.54, "reaction_energy_eV": -0.27}, "notes_on_the_results": {"doubts": ["At 250 °C its product mostly falls back."]}}]}, "SiO₂": {"cell": "1.45 nm², 101 atoms before the gas, 1×1 k-points and 540 eV", "doubts": ["The loss of its triene wasn't among the sorts that were searched, and might be faster than any that is given."], "whole_molecule": {"held_by": "2 hydrogen bonds between its O and the face's H", "shortest_distances_Å": {"its O to the face's H": 1.8}, "its_most_stretched_bond": "Mo–C, by 3%", "bader_charge_of_the_bound_molecule_e": 0.03, "binding_energy_eV": {"r²SCAN+rVV10": -1.15, "rev-vdW-DF2": -1.04, "optB88-vdW": -1.39, "HSE06-D3(BJ)": -1.27, "ωB97M-V": -1.16, "spread": "0.35 eV (30%)"}, "vibrations": "calculated", "desorption": {"log10_prefactor_per_second_at_250_C": 19.2, "log10_rate_constant_per_second": {"r²SCAN+rVV10": [6.8, 9.2, 10.8], "rev-vdW-DF2": [8.1, 10.3, 11.7], "optB88-vdW": [4.0, 6.9, 8.8], "HSE06-D3(BJ)": [5.3, 8.0, 9.8], "ωB97M-V": [6.7, 9.1, 10.7], "spread": [4.1, 3.4, 2.9]}}}, "fastest_reaction_by_r²SCAN+rVV10_at_250_C": {"equation": "O–H* + Mo(cht)(CO)₃ → O–Mo(CO)₃(cht·H)*", "doubts": ["Some of these results are doubtful; see the notes after them."], "sort": "addition of the face's O–H to its cht ligand and its Mo", "lengths_at_its_top_Å": {"O–H, parting": 1.39, "H–C, forming": 1.4, "Mo–O, forming": 3.32}, "bader_charge_of_the_gas's_atoms_at_its_end_e": 0.75, "barrier_eV": {"r²SCAN+rVV10": 1.2, "rev-vdW-DF2": 1.09, "optB88-vdW": 1.13, "HSE06-D3(BJ)": 1.25, "ωB97M-V": 1.19, "spread": "0.16 eV (13%)"}, "top_eV": {"r²SCAN+rVV10": 0.05, "rev-vdW-DF2": 0.05, "optB88-vdW": -0.26, "HSE06-D3(BJ)": -0.03, "ωB97M-V": 0.03, "spread": "0.31 eV"}, "reaction_energy_eV": {"r²SCAN+rVV10": -1.12, "rev-vdW-DF2": -1.01, "optB88-vdW": -1.33, "HSE06-D3(BJ)": -1.15, "ωB97M-V": -1.28, "spread": "0.32 eV (29%)"}, "vibrations": "calculated", "log10_prefactor_per_second_at_250_C": 13.8, "notes_on_the_results": {"doubts": ["By r²SCAN+rVV10 at 250 °C its product mostly falls back, so its rate rests on the assumed further step, and would be higher if that is quicker.", "A path with a saddle 0.14 eV lower was passed over, for its poorer product or its other stages."]}}, "log10_rate_of_the_fastest_reaction_per_site_per_second": {"r²SCAN+rVV10": [-2.2, -4.4, -5.9], "rev-vdW-DF2": [-3.4, -5.5, -6.8], "optB88-vdW": [0.0, -2.3, -4.2], "HSE06-D3(BJ)": [-1.8, -4.1, -5.7], "ωB97M-V": [-1.5, -2.8, -4.5], "spread": [3.4, 3.2, 2.6]}, "other_reactions": [{"equation": "Mo(cht)(CO)₃ → Mo(cht)(CO)₂* + CO", "r²SCAN+rVV10": {"top_eV": 0.68, "reaction_energy_with_the_by_product_in_the_gas_eV": 0.73}}]}}, "co_reactant_on_the_clean_surface": {"H-terminated Si": {"cell": "1.18 nm², 80 atoms before the gas, 2×2 k-points and 510 eV", "whole_molecule": {"held_by": "no bond or hydrogen bond, going by distances", "shortest_distances_Å": {"its H to the face's H": 2.64}, "binding_energy_eV": {"r²SCAN+rVV10": -0.04, "rev-vdW-DF2": -0.05, "optB88-vdW": -0.07, "HSE06-D3(BJ)": -0.08, "ωB97M-V": -0.08, "spread": "0.04 eV"}, "vibrations": "calculated", "desorption": {"log10_prefactor_per_second_at_250_C": 12.4, "log10_rate_constant_per_second": {"r²SCAN+rVV10": ["at once", 12.9, 12.8], "rev-vdW-DF2": [12.8, 12.8, 12.7], "optB88-vdW": [12.6, 12.6, 12.6], "HSE06-D3(BJ)": [12.5, 12.5, 12.4], "ωB97M-V": [12.5, 12.5, 12.5], "spread": [null, 0.4, 0.4]}}}, "fastest_reaction_by_r²SCAN+rVV10_at_250_C": {"equation": "H₂ → H* + H*, opening one of the face's Si–Si bonds", "sort": "scission of its H–H bond", "lengths_at_its_top_Å": {"H–H, parting": 0.88, "Si–Si, parting": 3.15, "H–Si, forming": 1.79}, "barrier_eV": {"r²SCAN+rVV10": 2.54, "rev-vdW-DF2": 2.47, "optB88-vdW": 2.51, "HSE06-D3(BJ)": 2.5, "ωB97M-V": 2.72, "spread": "0.25 eV (10%)"}, "top_eV": {"r²SCAN+rVV10": 2.5, "rev-vdW-DF2": 2.42, "optB88-vdW": 2.44, "HSE06-D3(BJ)": 2.42, "ωB97M-V": 2.64, "spread": "0.22 eV (9%)"}, "reaction_energy_eV": {"r²SCAN+rVV10": -0.21, "rev-vdW-DF2": -0.17, "optB88-vdW": -0.25, "HSE06-D3(BJ)": -0.23, "ωB97M-V": -0.33, "spread": "0.16 eV (76%)"}, "vibrations": "calculated", "log10_prefactor_per_second_at_250_C": 10.6}, "log10_rate_of_the_fastest_reaction_per_site_per_second": {"r²SCAN+rVV10": [-25.9, -20.1, -16.2], "rev-vdW-DF2": [-24.8, -19.3, -15.5], "optB88-vdW": [-25.2, -19.5, -15.7], "HSE06-D3(BJ)": [-24.8, -19.3, -15.5], "ωB97M-V": [-27.5, -21.5, -17.3], "spread": [2.7, 2.2, 1.8]}}}, "co_reactant_on_what_the_precursor_leaves_at_250_C": {"H-terminated Si": {"the_fragment": "It's the product of Mo(cht)(CO)₃ → Mo(cht)(CO)₂* + CO. The fragment is taken as given. By r²SCAN+rVV10 at 250 °C and 10 Pa it forms at 10^-11.4 s⁻¹ for each site. An atom that is called the face's may be the fragment's.", "cell": "1.18 nm², 100 atoms before the gas, 2×2 k-points and 540 eV", "whole_molecule": {"held_by": "no bond or hydrogen bond, going by distances", "shortest_distances_Å": {"its H to the face's C": 2.99}, "binding_energy_eV": {"r²SCAN+rVV10": -0.06, "rev-vdW-DF2": -0.06, "optB88-vdW": -0.08, "HSE06-D3(BJ)": -0.07, "spread": "0.02 eV"}, "vibrations": "calculated", "desorption": {"log10_prefactor_per_second_at_250_C": 12.2, "log10_rate_constant_per_second": {"r²SCAN+rVV10": [12.6, 12.5, 12.4], "rev-vdW-DF2": [12.5, 12.5, 12.4], "optB88-vdW": [12.3, 12.3, 12.3], "HSE06-D3(BJ)": [12.4, 12.3, 12.3], "spread": [0.3, 0.2, 0.1]}}}, "fastest_reaction_by_r²SCAN+rVV10_at_250_C": {"equation": "Mo(cht)(CO)₂* + H₂ → MoH(CO)₂(cht·H)*, and then MoC₉H₁₀O₂ leaves to the gas (one of its paths)", "doubts": ["Some of these results are doubtful; see the notes after them."], "sort": "transfer of its hydrogen to the fragment's cht", "lengths_at_its_top_Å": {"H–H, parting": 0.75, "H–C, forming": 2.75, "Mo–H, forming": 2.54}, "barrier_eV": {"r²SCAN+rVV10": 1.13, "rev-vdW-DF2": 1.14, "optB88-vdW": 1.09, "HSE06-D3(BJ)": 1.25, "spread": "0.16 eV (14%)"}, "top_eV": {"r²SCAN+rVV10": 1.07, "rev-vdW-DF2": 1.08, "optB88-vdW": 1.01, "HSE06-D3(BJ)": 1.18, "ωB97M-V": 1.3, "spread": "0.29 eV (27%)"}, "reaction_energy_with_the_by_product_in_the_gas_eV": {"r²SCAN+rVV10": 0.99, "rev-vdW-DF2": 1.01, "optB88-vdW": 1.16, "HSE06-D3(BJ)": 1.15, "ωB97M-V": 0.99, "spread": "0.17 eV (17%)"}, "desorption_barrier_of_the_by_product_eV": {"r²SCAN+rVV10": 0.53, "rev-vdW-DF2": 0.5, "optB88-vdW": 0.68, "HSE06-D3(BJ)": 0.65, "ωB97M-V": 0.63, "spread": "0.18 eV (34%)"}, "vibrations": "calculated and estimated", "log10_prefactor_per_second_at_250_C": 11.0, "notes_on_the_results": {"doubts": ["Its by-product was taken away and the rest relaxed. A short scan of any bond that held it met nothing harder than the reaction itself, but no saddle was searched for, so the rate is an upper limit."]}}, "log10_rate_of_the_fastest_reaction_per_site_per_second": {"rev-vdW-DF2": [-8.9, -6.3, -4.5], "optB88-vdW": [-8.1, -5.6, -3.9], "HSE06-D3(BJ)": [-10.1, -7.3, -5.3]}, "other_reactions": [{"equation": "Mo(cht)(CO)₂* + H₂ → MoH(CO)₂(cht·H)*, and then MoC₉H₁₀O₂ leaves to the gas (one of its paths)", "doubts": ["Some of these results are doubtful; see the notes after them."], "r²SCAN+rVV10": {"top_eV": 1.55, "reaction_energy_with_the_by_product_in_the_gas_eV": 1.0}, "notes_on_the_results": {"doubts": ["Its by-product was taken away and the rest relaxed. A short scan of any bond that held it met nothing harder than the reaction itself, but no saddle was searched for, so the rate is an upper limit."]}}, {"equation": "Mo(cht)(CO)₂* + H₂ → Mo(cht)(CO)(H₂)* + CO", "doubts": ["Some of these results are doubtful; see the notes after them."], "r²SCAN+rVV10": {"top_eV": 1.79, "reaction_energy_with_the_by_product_in_the_gas_eV": 1.34}, "notes_on_the_results": {"doubts": ["Its saddle is very loose, or another motion's."]}}]}}, "comparison": {"about": "These are calculated steps on ideal slabs, and no forecast of whether or where a film grows, even where the methods agree. A rule that we built on such steps called 22 of 50 published cases of selective deposition rightly (44%), where always saying “no selectivity” gets 25. What follows comes from the same states as the rates above. The precursor's uptake is how often an empty site gains it for at least a second. Where the bound molecule stays that long, every collision is assumed to count, less any that a calculated saddle before that state turns back. Otherwise it's the collisions times the chance of its likeliest reaction that leaves its central atom there. It has a range where a product can fall back or carry that atom off, or where the whole molecule, if it ignored its neighbours, would fill most sites but leaves within a second, as the further step that uses that state up takes a second or no time. Where r²SCAN+rVV10 has a by-product leave within that second, its calculated exit is the further step, and gives no range.", "log10_of_the_precursor's_uptake_on_H-terminated Si_over_that_on_SiO₂": {"r²SCAN+rVV10": ["-10.8 to -5.7", "-9.8 to -2.2", "-8.1 to 0.2"], "rev-vdW-DF2": ["-12.0 to -4.1", "-9.6 to -0.9", "-8.0 to 1.4"], "optB88-vdW": ["-15.2 to -6.7", "-10.4 to -2.9", "-8.6 to -0.3"], "HSE06-D3(BJ)": ["-7.3 to -3.9", "-9.2 to -0.7", "-7.6 to 1.5"], "ωB97M-V": [null, "-9.3 to -7.9", "-7.7 to -4.6"], "spread": [7.9, 7.2, 6.1]}, "at_250_C": "By r²SCAN+rVV10, on H-terminated Si the precursor is taken up by reacting (Mo(cht)(CO)₃ → Mo(cht)(CO)₂* + CO), at under 10^-10 s⁻¹, or at about 10^-7 s⁻¹ if the product of another path (Si–H* + Mo(cht)(CO)₃ → Si–Mo(CO)₃(cht·H)*), which can fall back, is used up at once. On SiO₂ the precursor is taken up by reacting (O–H* + Mo(cht)(CO)₃ → O–Mo(CO)₃(cht·H)*), at about 10^-4 s⁻¹, or at about 10^-2 s⁻¹ if that product, which can fall back, is used up at once. On SiO₂ that reaction may have an easier way than the one that is given, so the rate may be too low. Its calculated uptake is at least tenfold faster on SiO₂ by r²SCAN+rVV10, optB88-vdW and ωB97M-V, but left undecided between the two by rev-vdW-DF2 and HSE06-D3(BJ)."}, "run_times": {"about": "Measured hours of all the calculations that this pair draws on, most of which other records share. A card is a GPU.", "programs": ["dft", "dft", "PET-MAD-S 1.6.0", "simple-dftd3 1.7"], "r²SCAN+rVV10": {"core_hours": 716.87, "card_hours": 0.17}, "rev-vdW-DF2": {"core_hours": 23.87}, "optB88-vdW": {"core_hours": 24.06}, "HSE06-D3(BJ)": {"core_hours": 125.9, "card_hours": 0.06}, "ωB97M-V": {"core_hours": 326.7, "card_hours": 0.16}, "searches, and other runs": {"core_hours": 221.03, "card_hours": 0.37}}}